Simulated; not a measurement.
{"formula": "MgPt(BO3)2", "space_group": "R-3", "property": "Seebeck coefficient against doping and temperature", "of": {"carriers": "electrons"}, "method": {"name": "Boltzmann equation at a constant relaxation time, on r²SCAN's bands with spin–orbit coupling", "program": "The DFT code and BoltzTraP2 26.3.1", "known_error": "In our only tests with gaps over 1 eV in r²SCAN, on three oxides and TiCoSb, whose gaps reach 2.2 eV, it fell short of all 14 measured coefficients, typically by a third."}, "notes": ["BoltzTraP2 interpolated the bands from 235 k-points that symmetry leaves distinct, and misses further points near the edges by about 1 meV.", "Each mass is that of one parabolic band with as many electrons and the same conductivity or Seebeck coefficient.", "The values without an axis are for grains of all orientations side by side.", "While one sign of carrier conducts, the coefficient depends on how the relaxation time changes with energy, and not on its length. The second set of values has scattering in proportion to the density of states, which in doped crystals missed measurements by more, nearly always falling short, and sometimes had the wrong sign.", "Doping only moves the Fermi level in the static crystal's bands, which is crude at 10²¹ per cm³. Phonon drag and polarons are left out, and whether the crystal can be so doped or so heated isn't calculated.", "The remaining notes are on the crystal's structure and ground state.", "In our tests on compounds of Rh, Ir, Pd, Pt or Au with oxygen or a halogen, the gap in r²SCAN was typically 30 to 50% narrower than HSE06's, which may itself be too wide."], "caution": "Some of these results are doubtful; see the notes after them.", "structure": {"cell": {"a": 4.661, "c": 14.709}, "sites": [["Mg", "3a", 0, 0, 0], ["Pt", "3b", 0, 0, 0.5], ["B", "6c", 0, 0, 0.2441], ["O", "18f", 0.0046, 0.2971, 0.2469]], "relaxed_in": "r²SCAN", "starting_structure": "a calculated one, made by putting other elements into a structure from the Materials Project or the Crystallography Open Database and relaxing it with the learned potential PET-OMat"}, "values": {"net_doping_per_cm3": [1e+18, 1e+19, 1e+20, 1e+21], "seebeck_coefficient_microvolt_per_K": {"300 K": [-785, -587, -389, -195], "600 K": [-842, -643, -445, -246], "900 K": [-869, -671, -472, -273]}, "seebeck_coefficient_with_scattering_by_density_of_states_microvolt_per_K": {"300 K": [-730, -532, -335, -151], "600 K": [-820, -621, -423, -229], "900 K": [-860, -661, -463, -266]}, "seebeck_coefficient_by_axis_microvolt_per_K": {"a": {"300 K": [-785, -586, -389, -195], "600 K": [-844, -645, -447, -248], "900 K": [-871, -672, -474, -275]}, "c": {"300 K": [-786, -588, -390, -194], "600 K": [-832, -634, -435, -235], "900 K": [-861, -662, -464, -264]}}, "conductivity_over_relaxation_time_1e18_per_ohm_m_s": {"300 K": [0.0075, 0.075, 0.75, 6.9], "600 K": [0.0048, 0.048, 0.47, 4.5], "900 K": [0.0034, 0.034, 0.34, 3.3]}, "conductivity_over_relaxation_time_by_axis_1e18_per_ohm_m_s": {"a": {"300 K": [0.0091, 0.091, 0.9, 8.3], "600 K": [0.0058, 0.058, 0.58, 5.5], "900 K": [0.0042, 0.042, 0.42, 4.0]}, "c": {"300 K": [0.0044, 0.044, 0.44, 4.1], "600 K": [0.0027, 0.027, 0.27, 2.5], "900 K": [0.0019, 0.019, 0.18, 1.8]}}, "fermi_level_above_the_conduction_band_bottom_eV": {"300 K": [-0.18, -0.12, -0.06, 0.01], "600 K": [-0.42, -0.3, -0.18, -0.05], "900 K": [-0.67, -0.49, -0.31, -0.13]}, "conductivity_mass_in_electron_masses": {"300 K": [3.7, 3.7, 3.8, 4.1], "600 K": [5.9, 5.9, 5.9, 6.3], "900 K": [8.2, 8.2, 8.3, 8.6]}, "seebeck_mass_in_electron_masses": {"300 K": [9.6, 9.6, 9.5, 9.2], "600 K": [7.4, 7.4, 7.4, 7.1], "900 K": [6.1, 6.1, 6.1, 5.9]}, "highest_power_factor_over_relaxation_time_1e10_W_per_m_K2_s": {"300 K": 26, "600 K": 27, "900 K": 24}, "doping_at_that_power_factor_per_cm3": {"300 K": 1e+21, "600 K": 1e+21, "900 K": 1e+21}, "seebeck_coefficient_at_that_power_factor_microvolt_per_K": {"300 K": -195, "600 K": -246, "900 K": -273}, "gap_of_these_bands_eV": 2.78}, "ground_state": {"method": "r²SCAN", "program": "dft", "energy_above_hull_meV_per_atom": 1, "magnetic_order": "none"}, "notes_on_the_results": {"notes": ["The bands have a gap of 2.78 eV, against a gap of 2.75 eV without spin–orbit coupling.", "Within 0.3 eV of their bottom, the conduction bands have minima at a point near k = (0.07, 0.3, 0.36) (6 valleys) and at a point near k = (0.24, 0.31, 0.9) (6 valleys, 0.22 eV higher). Here k is in the reciprocal axes of the conventional cell. Valleys with a barrier of under 15 meV between them count as one.", "The highest power factor is sought among the dopings of 10¹⁷ to 10²¹ per cm³ that give the coefficient the carriers' own sign, and leave the Fermi level within 0.5 eV of the gap. At 300, 600 and 900 K it is still rising at one of those limits."]}, "run_times": {"this_property": ["r²SCAN+SOC single point with band energies, 2 runs (10 atoms, 100 k-points): 8 s (bands at 78 k-points) and 16 s (bands at 197 k-points) on 16 vCPUs (AMD EPYC).", "BoltzTraP2, band interpolation and Boltzmann transport (10 atoms, 5 bands, 235 irreducible k-points): 4 s on 4 vCPUs (AMD EPYC).", "BoltzTraP2, band interpolation and search for valleys (10 atoms, 5 bands, 235 irreducible k-points): 2 s on 4 vCPUs (AMD EPYC).", "Together these used 6.8 vCPU-minutes."]}}